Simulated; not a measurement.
{"property": "core-level binding energies and their shifts (XPS)", "surface": "amorphous Ta₂O₅ with 4.7 OH per nm²", "species": "SiMe3Cl (chlorotrimethylsilane), after a reaction on the surface. It is split into C3H9Si (bonded to the surface's O) and Cl (with no bond to the surface). Within the adsorbate 1 Si–Cl bond opened. Within the slab 1 O–H bond opened and 1 O–H bond formed.", "structure_from": "r²SCAN+rVV10 in our DFT code relaxed it, after a search with a learned potential. That search was for the whole adsorbate and met this product on the way, so other products may lie lower, and the barrier to it wasn't calculated. In that functional it lies at -1.50 eV from the clean slab and the free adsorbate.", "series": ["Core levels of the products of the adsorption of SiMe3Cl on hydroxylated amorphous oxides, changing the oxide"], "slab": "The slab was cut from a glass that the learned potential PET-MAD-S 1.6 quenched from the melt, and that r²SCAN+rVV10 relaxed to zero stress. Its lower part is held, and carries three split water molecules. That potential placed the water, and annealed the slab, and r²SCAN+rVV10 then chose among several forms. Here its cell has 66 O, 24 Ta, 21 H, Si, 3 C and Cl in all, on 1.27 nm², which makes 0.79 of the added species per nm². This is one patch of 1.3 nm² of one glass, whose sites differ from each other and from other patches'. The clean face is metastable, as a rearranged form of a slab of 102 atoms lies about 1.0 eV lower in r²SCAN+rVV10.", "definition": "A binding energy is the energy that takes one electron out of that atom's core shell, with the other electrons relaxed and the nuclei held, as in the main line of an X-ray photoelectron spectrum (XPS). It counts from the clean face's vacuum level, with the substrate's own lines held where they are on the clean face, as spectra are aligned in practice. A measured spectrum counts from the sample's Fermi level, and so lies several eV lower, so it's the distances between the lines here, the substrate's included, that compare with one. A shift is this line less the other, so that a positive one is a higher binding energy. Its initial-state part is the change in the depth of the shell's Kohn–Sham level without a hole, and its final-state part is the rest, which is negative where the hole is better screened. Satellites, multiplets and vibrations are left out.", "method": "Plane-wave PAW DFT in VASP 6.6.1, in r²SCAN, HSE06 and PBEsol, all on that one structure, with a cutoff of 450 eV, real-space projectors, Gaussian smearing of 0.05 eV, the Γ point, and the Coulomb kernel cut off across the vacuum. The PAW files are O, Ta_pv, H, Si_GW, C and Cl_GW. Each energy is the difference of two self-consistent total energies, with and without the hole (ΔSCF). The hole is spherical and has no spin, and the rest of the core is frozen. The runs have no spin. The electron leaves the slab. Our own classical correction turns the thin slab, with a hole in every cell, into a thick solid with one hole. It treats the hole as a charge in a layered dielectric (after Komsa and Pasquarello, Phys. Rev. Lett. 110, 095505, 2013), whose permittivity is the slab's own answer to a field in r²SCAN. With a hole the bands' fillings are held, with few or no empty bands, so VASP's warnings of too few bands and of their order are expected. The energy is minimised until a step gains under 3 meV, or for at most 16 steps (twice, if those still gain over 30), in PBEsol from the ground state's orbitals, and then in each other functional from the last one's. That aims at the state which grows out of the ground state, though where the hole pulls an empty level down, electrons can drift into it. Charges are Bader's, from critic2, and count the hole's own. They're only a rough guide to a shift, since a hole makes its atom's basin swell, and the border between two atoms of one element moves easily. So a species' gain of Bader electrons overstates what the hole draws from the slab, most of all where its atom is bonded to the surface. A bond here is a distance within about 0.4 Å of the sum of two covalent radii. For H that is 0.3 Å, so a line's fragment may be named without an H that bridges to the surface.", "scale": "The calculation gives only differences, so each functional is made to match one measured line of each element, which no shift depends on: Si 2p3/2 at 107.1 eV in SiH4 gas (our estimate from the 107.3 eV that Ozaki et al., 2016 give for Si 2p, which we take for the doublet's centre); Cl 2p3/2 at 207.39 eV in HCl gas (as given by Beach, 1985); C 1s at 290.84 eV in CH4 gas (as given by Wang and Chong, 2025); O 1s at 539.9 eV in H2O gas (as given by Ozaki et al., 2016); Ta 4f7/2 at 21.6 eV from the Fermi level in tantalum (as given by the X-Ray Data Booklet), with HSE06 made to match r²SCAN on TaCl5 gas instead. ", "known_errors": "Our lab check was on OH, water and small molecules on oxides, half of them on TiO₂. r²SCAN missed 14 measured shifts between two lines of one element in one sample by 0.30 eV on average, or 11% of their mean size (HSE06 by 0.31 eV and PBEsol by 0.29 eV), and by 1.1 at most, and had the right sign in 14 of the 14 of 0.2 eV or more. It missed 4 distances between lines of unlike elements by 0.34 eV on average, or 0.16% (HSE06 by 0.26 eV and PBEsol by 0.53 eV), and by 0.5 at most. That met our own marks. It had no case like this one, with such a species on this sort of substrate, so these values' errors may be larger. The scale of Ta is set in a metallic crystal, and carries over to other materials less well. On such scales r²SCAN's binding energies of gases were off from measurements by -0.1 to +0.1 eV for Sn, -1.2 to -0.3 eV for Ti, -1.1 to -0.3 eV for Cr, +0.3 to +0.4 eV for Fe and +0.2 to +0.9 eV for Co (at most 0.3%), and no other element was tested. A distance between such a line and another element's has that error too, and shifts between like compounds should be surer. On the molecules by which we chose the PAW files, r²SCAN's shifts differed on average from those of all-electron PySCF, whose whole core relaxes, by 0.18 eV for Si (7%; 6 molecules; 0.11 eV in the final-state part alone), 0.09 eV for Cl (3%; 7 molecules; 0.03 eV in the final-state part alone), 0.05 eV for C (1%; 10 molecules; 0.03 eV in the final-state part alone), 0.03 eV for O (2%; 8 molecules; 0.05 eV in the final-state part alone) and 0.19 eV for Ta (6%; 3 molecules; 0.07 eV in the final-state part alone). In tests on a few insulators and semiconductors, a line moved by 0.03 eV on average and 0.16 at most with the holes twice as far apart, at the same coverage (21 holes, in PBEsol); by 0.03 eV on average and 0.10 at most with a thicker slab (9 holes, in PBEsol); by 0.01 eV on average and 0.08 at most with a finer k-mesh (15 holes, in PBEsol); by 0.03 eV on average and 0.13 at most with a cutoff of 600 eV and exact projectors (9 holes, in r²SCAN). Between our thin slabs of one compound, the distance of the substrate's own lines from each other varies by up to about 0.4 eV (0.7 in SrTiO₃). No shift of a surface species from a free molecule was checked against measurements, and such a one also has the error of the face's vacuum level. The lines are for this coverage, and include the field of the species in the other cells. In three PBEsol tests outside metals, a quarter of the coverage moved a line by 0.14 to 0.37 eV, or 14 to 27% of the species' change to the vacuum level. A line also depends on its structure: bonds 0.02 Å shorter moved one molecule's Hf 4f by 0.22 eV.", "substrate": {"about": "Its own lines are of a hole on one atom near the clean slab's middle, which is only 6 Å under its outermost atoms, moved by their initial-state shifts to the mean of that element's atoms there.", "binding_energy_eV": {"Ta 4f7/2": {"r²SCAN": 31.09, "HSE06": 31.19, "PBEsol": 30.48}, "O 1s": {"r²SCAN": 535.23, "HSE06": 535.32, "PBEsol": 535.34}}, "standard_deviation_of_those_atoms'_levels_in_r²SCAN_eV": {"Ta": 0.24, "O": 0.39}, "electronic_permittivity_in_the_slab's_middle_in_r²SCAN": 4.7, "change_of_the_vacuum_level_from_the_clean_face's_in_r²SCAN_eV": 1.01}, "lines": [{"line": "Si 2p3/2", "atom": "Si1", "which_is": "Si in C3H9Si, bonded to 3 C, and to O of the surface", "atoms_like_it_with_itself": 1, "bond_lengths_ang": {"C": [1.85, 1.86, 1.86], "surface O": [1.7]}, "height_over_the_clean_face's_outermost_heavy_atom_ang": -0.6, "binding_energy_eV": {"r²SCAN": 104.99, "HSE06": 105.03, "PBEsol": 104.93}, "shifts": [{"from": "free SiMe3Cl's Si bonded to 3 C and Cl", "eV": {"r²SCAN": -1.93, "HSE06": -1.92, "PBEsol": -1.97}, "initial-state_part_in_r²SCAN_eV": -0.9, "final-state_part_in_r²SCAN_eV": -1.03}], "in_r²SCAN": {"bader_charge_without_and_with_the_hole_e": [2.88, 2.12], "species'_gain_of_bader_electrons_with_the_hole": 0.22, "correction_for_the_hole's_images_already_included_eV": 2.65}}, {"line": "Cl 2p3/2", "atom": "Cl2", "which_is": "Cl (which has no bond to the surface)", "atoms_like_it_with_itself": 1, "hydrogen_bonds": ["accepted from O, 1.91 Å from the H", "accepted from O, 2.18 Å from the H", "accepted from O, 1.96 Å from the H"], "height_over_the_clean_face's_outermost_heavy_atom_ang": 0.9, "binding_energy_eV": {"r²SCAN": 202.03, "HSE06": 201.99, "PBEsol": 202.15}, "shifts": [{"from": "free SiMe3Cl's Cl bonded to Si", "eV": {"r²SCAN": -3.29, "HSE06": -3.31, "PBEsol": -3.17}, "initial-state_part_in_r²SCAN_eV": -1.97, "final-state_part_in_r²SCAN_eV": -1.32}], "in_r²SCAN": {"bader_charge_without_and_with_the_hole_e": [-0.73, 0.05], "species'_gain_of_bader_electrons_with_the_hole": 0.21, "correction_for_the_hole's_images_already_included_eV": 2.79}}, {"line": "C 1s", "atom": "C3", "which_is": "C in C3H9Si, bonded to 3 H and Si", "atoms_like_it_with_itself": 3, "bond_lengths_ang": {"H": [1.09, 1.09, 1.09], "Si": [1.86]}, "height_over_the_clean_face's_outermost_heavy_atom_ang": 0.5, "binding_energy_eV": {"r²SCAN": 288.2, "HSE06": 288.24, "PBEsol": 288.23}, "shifts": [{"from": "free SiMe3Cl's C bonded to 3 H and Si", "eV": {"r²SCAN": -1.95, "HSE06": -1.93, "PBEsol": -1.96}, "initial-state_part_in_r²SCAN_eV": -0.93, "final-state_part_in_r²SCAN_eV": -1.02}], "in_r²SCAN": {"bader_charge_without_and_with_the_hole_e": [-0.71, -1.4], "species'_gain_of_bader_electrons_with_the_hole": 0.08, "range_of_the_like_atoms'_initial-state_shifts_from_this_one_eV": [-0.1, 0.06], "correction_for_the_hole's_images_already_included_eV": 2.77}}, {"line": "O 1s", "atom": "O4", "which_is": "surface O bonded to 2 Ta, and to Si of the species", "atoms_like_it_with_itself": 1, "bond_lengths_ang": {"Ta": [2.07, 2.18], "species Si": [1.7]}, "height_over_the_clean_face's_outermost_heavy_atom_ang": -1.8, "binding_energy_eV": {"r²SCAN": 535.7, "HSE06": 535.74, "PBEsol": 535.75}, "shifts": [{"from": "the substrate's own line", "eV": {"r²SCAN": 0.47, "HSE06": 0.43, "PBEsol": 0.41}, "initial-state_part_in_r²SCAN_eV": -0.04, "final-state_part_in_r²SCAN_eV": 0.51}], "in_r²SCAN": {"bader_charge_without_and_with_the_hole_e": [-1.45, -0.87], "correction_for_the_hole's_images_already_included_eV": 2.48}}, {"line": "O 1s", "atom": "O5", "which_is": "surface O bonded to 2 H and Ta", "atoms_like_it_with_itself": 1, "bond_lengths_ang": {"H": [0.99, 1.01], "Ta": [2.15]}, "hydrogen_bonds": ["donated to Cl, 1.96 Å from the H", "donated to O, 1.84 Å from the H"], "height_over_the_clean_face's_outermost_heavy_atom_ang": -1.1, "binding_energy_eV": {"r²SCAN": 537.53, "HSE06": 537.57, "PBEsol": 537.44}, "shifts": [{"from": "the substrate's own line", "eV": {"r²SCAN": 2.3, "HSE06": 2.26, "PBEsol": 2.1}, "initial-state_part_in_r²SCAN_eV": 0.77, "final-state_part_in_r²SCAN_eV": 1.53}], "in_r²SCAN": {"bader_charge_without_and_with_the_hole_e": [-1.36, -0.86], "correction_for_the_hole's_images_already_included_eV": 2.52}}], "agreement_of_the_functionals": {"shifts_whose_sign_they_agree_on": 5, "shifts_whose_sign_they_disagree_on": 0, "their_mean_span": "0.10 eV, or 5% of the shifts' mean size"}, "clean_face's_top_atoms'_binding_energies_in_r²SCAN_eV": ["O bonded to H and Ta, 1.2 Å deep: 535.55", "O bonded to H and Ta, 0.3 Å deep: 537.35", "O bonded to H and 2 Ta, 1.8 Å deep: 536.95", "O bonded to 2 Ta, 3.0 Å deep: 535.31", "O bonded to 3 Ta, 2.8 Å deep: 535.59"], "structure": {"about": "In Å, with z along the outward normal. The atoms with lines are numbered, and the rest of the species and the slab's nearest atoms follow.", "cell_ang": [[11.128, 0.0, 0.0], [-0.443, 11.412, 0.0], [0.0, 0.0, 24.0]], "atoms": ["Si1 0.00 0.00 0.00", "Cl2 -4.02 -2.03 1.51", "C3 -0.06 1.52 1.06", "O4 -1.17 0.18 -1.22", "O5 -5.89 -2.90 -0.57", "C -0.37 -1.56 0.93", "H 0.40 -1.73 1.69", "H -1.34 -1.52 1.44", "H -0.39 -2.41 0.25", "H 0.63 1.41 1.90", "H 0.24 2.41 0.51", "H -1.06 1.69 1.47", "C 1.67 -0.10 -0.83", "H 1.86 0.79 -1.44", "H 2.44 -0.16 -0.06", "H 1.80 -0.98 -1.47", "H -6.20 -3.83 -0.67", "H -5.36 -2.75 0.28", "H -3.78 -1.40 -0.28", "Ta -1.07 -0.47 -3.18", "Ta -5.13 -2.06 -2.40", "Ta -3.18 1.03 -1.27", "H -3.59 0.07 1.14", "O -2.68 0.49 -3.13", "O -6.21 -3.45 -3.09", "O -3.37 0.85 0.58", "O 3.08 1.67 -3.61", "O -0.61 -2.16 -2.45", "O 0.41 0.51 -3.73", "O -6.87 -5.31 -1.54", "O -3.60 -3.44 -2.13", "O -2.35 2.76 -1.20", "O -3.89 -0.99 -1.20", "O -1.12 4.95 0.20", "O -6.34 -0.61 -2.46", "O -9.11 -3.99 -2.47", "H -1.26 5.72 0.75", "O 2.87 -0.63 -4.67", "H -7.30 -6.00 -1.04", "Ta -1.69 4.49 -1.53"]}, "run_times": ["the ground state of a slab in VASP, in PBEsol and then r²SCAN and then HSE06, with its answer to a field (116 atoms): 1,496 s on 16 vCPUs (Intel Xeon).", "a core hole of a slab in VASP, in PBEsol and then r²SCAN and then HSE06, 5 runs (116 atoms): 895 to 1,351 s each on 16 vCPUs (AMD EPYC, Intel Xeon)."]}